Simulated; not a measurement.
{"material": "amorphous SiO₂/largely crystalline HfO₂ with an oxide layer of 75% Al and 25% Ga", "family": "dipole layers between amorphous silica and largely crystalline hafnia", "design": {"dopant": "Ga", "codopant": "Al", "share": 75}, "added_cations_1e14_per_cm2": {"Al": 5.44, "Ga": 1.81}, "method": "Learned potentials made this structure. NEP89 quenched the two films, and PET-MAD relaxed them, and then, with every mass set to 25 u, melted the middle of the stack at 5000 K, held it at 3200 K for 4.5 ps, cooled it to 1400 K in 9 ps and then to 100 K, and relaxed it. r²SCAN at 500 eV (PAW, Γ point, dipole correction) then relaxed it for up to 12 steps, towards 0.12 eV/Å. Atoms tagged 0 stayed where the potentials put them, and those tagged 2 moved as one body. The undoped stacks' and crystalline oxides' values were calculated beforehand in the DFT code, with the same PAW files. A threshold shift is the vacuum step of a blank, which is the same stack with a layer of HfO₂, less this stack's.", "check_against_measurements": "This method missed its check: for six elements, differences between mean shifts were 0.32 V off, where 0.25 was allowed and predicting no change gives 0.44. That supports a large change's direction, and not its size. The other quantities are unchecked. Measured with Al alone, in other stacks: +40 mV for each 10¹⁴/cm² (Suarez-Segovia et al., IEEE Electron Device Letters), and +0.12 V for 0.56 nm of its oxide (Zheng et al., IEEE Transactions on Electron Devices, 2022). No measured shift was compared for Ga.", "limits": "There is no silicon channel, gate metal or fixed charge, and the layer was put at the interface by hand. The potentials have no explicit long-range electrostatics. PET-MAD's energies favour large dipoles more than r²SCAN's do, so it probably exaggerates differences between layers. The slab's free faces can set its gap. The melt's height is fixed by an assumed volume for each oxide, which the added thickness mostly repeats.", "note": "This is one small glass. Its step scatters from glass to glass by 0.6 to 1.2 V, depending on the layer, so only the mean of many is a prediction. A state's shares are as the DFT code divides it among the atoms, and another division would give other shares.", "zero_of_the_shifts": "The blank only adds HfO₂ to HfO₂, which should shift nothing, yet its vacuum step lies 0.26 ± 0.05 V from that of the stack with no layer, for an unknown cause. So the zero of these shifts is unsure by about that much, and those from the blank were mostly more negative than the measured ones.", "threshold_shift_of_all_cells_V": {"mean": 0.193, "standard_error": 0.076, "cells": 128, "mean_from_the_stack_with_no_layer": 0.458}, "r2SCAN": {"vacuum_step_hafnia_less_silica_eV": -1.641, "slab_gap_eV": 4.373, "highest_filled_state_shares": {"O": 0.94, "Si": 0.0, "Hf": 0.05, "Al": 0.0, "Ga": 0.0}, "lowest_empty_state_shares": {"O": 0.39, "Si": 0.0, "Hf": 0.58, "Al": 0.01, "Ga": 0.01}, "threshold_shift_V": -0.2, "largest_force_left_eV_per_angstrom": 0.103, "dopants": {"Al": {"effective_coordination_number": 3.92, "oxygen_bond_angstrom": 1.771, "share_of_its_oxygens_on_Si": 0.52, "share_of_its_oxygens_on_Hf": 0.61}, "Ga": {"effective_coordination_number": 3.85, "oxygen_bond_angstrom": 1.845, "share_of_its_oxygens_on_Si": 0.29, "share_of_its_oxygens_on_Hf": 0.43}}, "Si_O_Si_bridges": 40, "oxygens_on_one_Si": 16, "O_O_bonds": 0}, "structure_from_the_learned_potentials": {"cell_angstrom": [10.5, 10.5, 29.0], "elements": "O Si O Si O O Si Si O Si O Si O O O O Si O O O O Si Si O O O Si O O O O O Si O O O O Si O O O O Si O O Si Si Si O O O Si O O Si O O O O O O Si Si O O O O O Si Si Si Si O Hf O O Hf O O O Hf Hf O O O Hf O Hf O Hf O O Hf O O O O Hf O O O O O Hf Hf O O Hf Hf O O Hf Hf O Hf O O Hf O O O O O O O O Hf O Hf O Hf O O O O O O Hf O O O Hf Hf Hf O O O O O Al O O O Al Al O Ga O Al O Ga Al Al O", "tags": "00111000011111000101011110011001010101110110101111110011011000000000001111222222211212111121222212111111212122222222212111122221112212121111211111111111111111111111", "positions_angstrom": [[10.264, 2.8, 5.704], [2.263, 7.018, 7.248], [2.834, 4.88, 13.082], [6.91, 0.106, 12.559], [3.458, 7.028, 11.74], [3.798, 2.827, 8.493], [10.419, 5.594, 7.743], [8.931, 3.667, 6.212], [3.517, 6.931, 6.245], [6.206, 5.195, 13.936], [5.961, 2.048, 9.893], [4.354, 2.46, 9.947], [8.07, 4.007, 11.416], [9.415, 9.665, 15.396], [2.628, 7.058, 8.828], [5.298, 7.05, 8.069], [6.586, 6.3, 8.661], [5.958, 0.57, 13.878], [7.691, 7.498, 8.726], [8.834, 6.544, 10.873], [1.378, 5.684, 7.065], [8.946, 8.3, 16.195], [3.472, 6.36, 13.258], [9.218, 2.217, 10.101], [0.765, 0.205, 11.217], [4.754, 1.205, 6.552], [3.985, 2.627, 6.888], [6.089, 10.099, 11.24], [1.686, 2.863, 12.016], [5.816, 10.239, 8.522], [1.142, 0.468, 6.334], [4.894, 6.168, 14.022], [9.658, 3.0, 8.774], [9.679, 7.93, 17.585], [2.437, 2.69, 6.34], [7.361, 8.265, 16.166], [10.167, 6.987, 8.52], [7.629, 5.535, 11.29], [3.929, 3.613, 10.973], [3.124, 9.835, 13.349], [7.506, 3.908, 5.426], [1.37, 8.123, 10.714], [5.525, 0.435, 9.976], [3.308, 9.922, 7.644], [9.8, 2.245, 12.684], [5.055, 7.336, 6.482], [0.589, 9.48, 10.226], [9.063, 7.532, 9.587], [6.463, 5.688, 10.157], [7.514, 1.52, 12.11], [9.517, 8.987, 10.097], [2.535, 4.149, 11.65], [1.452, 8.335, 6.74], [1.031, 9.946, 8.74], [2.366, 6.888, 10.451], [3.946, 0.877, 10.254], [5.306, 8.948, 6.258], [1.908, 5.32, 10.676], [7.047, 5.929, 12.736], [5.923, 6.235, 5.616], [10.247, 4.506, 8.926], [1.723, 9.815, 7.319], [6.281, 4.722, 6.187], [6.855, 5.044, 7.677], [4.933, 3.802, 6.259], [8.547, 2.899, 7.595], [9.44, 5.187, 6.522], [0.447, 2.175, 8.189], [0.943, 2.064, 6.619], [4.836, 10.209, 7.216], [5.316, 3.446, 17.352], [8.64, 2.529, 11.576], [1.553, 9.196, 15.7], [2.812, 7.802, 16.553], [0.579, 6.482, 23.51], [0.574, 8.924, 23.572], [9.329, 2.536, 23.149], [2.325, 6.531, 21.552], [4.075, 6.481, 23.509], [2.326, 1.283, 21.568], [2.325, 7.777, 23.141], [0.747, 4.342, 17.877], [1.909, 6.092, 17.502], [9.325, 9.256, 21.759], [7.688, 0.014, 19.969], [5.828, 2.536, 23.15], [3.913, 5.576, 19.919], [8.308, 3.48, 17.218], [9.916, 10.459, 17.856], [2.136, 6.754, 19.471], [5.823, 6.535, 21.551], [9.693, 4.55, 16.012], [0.578, 5.118, 22.034], [2.326, 4.001, 21.752], [7.577, 8.924, 23.574], [0.576, 3.68, 23.568], [4.783, 2.464, 18.533], [9.326, 7.779, 23.142], [7.595, 2.28, 18.793], [2.6, 7.237, 14.364], [2.089, 8.61, 18.272], [4.071, 0.272, 19.905], [9.976, 2.719, 18.247], [9.037, 6.68, 19.371], [4.076, 10.37, 22.05], [0.724, 0.181, 19.856], [9.329, 6.531, 21.555], [10.44, 3.23, 14.515], [7.577, 10.372, 22.052], [5.828, 4.006, 21.755], [7.578, 1.238, 23.527], [2.327, 2.533, 23.15], [0.576, 10.37, 22.051], [9.33, 4.002, 21.75], [7.58, 5.118, 22.031], [0.58, 1.236, 23.526], [4.074, 8.922, 23.57], [9.248, 1.181, 19.387], [4.077, 1.236, 23.525], [6.262, 4.637, 17.92], [5.978, 10.442, 17.824], [7.248, 5.295, 15.186], [6.428, 2.692, 16.317], [5.827, 9.26, 21.762], [7.58, 3.68, 23.565], [5.827, 1.287, 21.568], [5.826, 7.778, 23.141], [4.423, 8.97, 15.926], [0.335, 0.534, 16.048], [0.98, 1.27, 14.258], [4.076, 5.117, 22.033], [2.325, 9.256, 21.759], [7.555, 5.387, 20.044], [9.327, 1.282, 21.569], [4.472, 7.276, 17.967], [7.574, 6.483, 23.505], [2.036, 3.151, 18.877], [2.426, 1.304, 19.302], [0.728, 5.337, 19.798], [7.094, 7.574, 18.832], [4.076, 3.679, 23.566], [5.781, 6.068, 19.335], [5.908, 8.608, 17.376], [5.954, 1.059, 19.402], [9.767, 4.783, 13.529], [4.04, 3.882, 16.506], [4.107, 1.541, 15.198], [9.3, 7.329, 14.879], [0.276, 7.839, 19.821], [5.689, 2.233, 14.709], [0.353, 8.841, 13.099], [2.067, 1.007, 17.249], [1.381, 3.402, 16.007], [9.318, 8.835, 13.737], [0.884, 1.38, 12.421], [9.228, 5.137, 18.2], [4.288, 10.282, 14.585], [5.818, 3.642, 13.727], [0.394, 9.134, 18.641], [9.327, 2.051, 15.789], [2.902, 2.448, 16.266], [8.929, 5.612, 14.772], [1.834, 8.838, 13.909], [7.909, 9.459, 13.011]]}, "structure_after_r2SCAN": {"cell_angstrom": [10.5, 10.5, 29.0], "elements": "O Si O Si O O Si Si O Si O Si O O O O Si O O O O Si Si O O O Si O O O O O Si O O O O Si O O O O Si O O Si Si Si O O O Si O O Si O O O O O O Si Si O O O O O Si Si Si Si O Hf O O Hf O O O Hf Hf O O O Hf O Hf O Hf O O Hf O O O O Hf O O O O O Hf Hf O O Hf Hf O O Hf Hf O Hf O O Hf O O O O O O O O Hf O Hf O Hf O O O O O O Hf O O O Hf Hf Hf O O O O O Al O O O Al Al O Ga O Al O Ga Al Al O", "tags": "00111000011111000101011110011001010101110110101111110011011000000000001111222222211212111121222212111111212122222222212111122221112212121111211111111111111111111111", "positions_angstrom": [[10.264, 2.8, 5.704], [2.263, 7.018, 7.248], [2.876, 5.03, 13.076], [6.769, 0.162, 12.504], [3.537, 7.113, 11.655], [3.798, 2.827, 8.493], [10.419, 5.594, 7.743], [8.931, 3.667, 6.212], [3.517, 6.931, 6.245], [6.165, 5.311, 13.877], [5.873, 2.048, 9.932], [4.268, 2.452, 9.961], [7.961, 4.021, 11.383], [9.269, 9.878, 15.185], [2.628, 7.058, 8.828], [5.298, 7.05, 8.069], [6.586, 6.3, 8.661], [5.809, 0.719, 13.769], [7.691, 7.498, 8.726], [8.858, 6.545, 10.844], [1.378, 5.684, 7.065], [8.74, 8.548, 16.003], [3.492, 6.522, 13.194], [9.152, 2.217, 10.064], [0.732, 0.342, 11.136], [4.754, 1.205, 6.552], [3.985, 2.627, 6.888], [5.942, 10.101, 11.224], [1.521, 3.095, 12.162], [5.816, 10.239, 8.522], [1.142, 0.468, 6.334], [4.917, 6.356, 13.964], [9.658, 3.0, 8.774], [9.469, 8.26, 17.403], [2.437, 2.69, 6.34], [7.158, 8.558, 15.926], [10.167, 6.987, 8.52], [7.638, 5.577, 11.281], [3.791, 3.573, 10.999], [2.907, 10.095, 13.107], [7.506, 3.908, 5.426], [1.434, 8.229, 10.728], [5.433, 0.437, 9.949], [3.308, 9.922, 7.644], [9.708, 2.304, 12.603], [5.055, 7.336, 6.482], [0.584, 9.542, 10.231], [9.069, 7.549, 9.572], [6.444, 5.745, 10.18], [7.428, 1.536, 12.038], [9.528, 8.997, 10.1], [2.483, 4.271, 11.688], [1.452, 8.335, 6.74], [1.031, 9.946, 8.74], [2.386, 6.97, 10.437], [3.848, 0.865, 10.202], [5.306, 8.948, 6.258], [1.873, 5.432, 10.711], [7.137, 6.03, 12.759], [5.923, 6.235, 5.616], [10.247, 4.506, 8.926], [1.723, 9.815, 7.319], [6.281, 4.722, 6.187], [6.855, 5.044, 7.677], [4.933, 3.802, 6.259], [8.547, 2.899, 7.595], [9.44, 5.187, 6.522], [0.447, 2.175, 8.189], [0.943, 2.064, 6.619], [4.836, 10.209, 7.216], [5.091, 3.78, 17.102], [8.544, 2.547, 11.513], [1.39, 9.43, 15.464], [2.637, 8.104, 16.374], [0.326, 6.911, 23.265], [0.321, 9.353, 23.326], [9.076, 2.965, 22.904], [2.072, 6.96, 21.306], [3.822, 6.91, 23.263], [2.073, 1.713, 21.322], [2.072, 8.206, 22.895], [0.518, 4.689, 17.575], [1.711, 6.43, 17.274], [9.072, 9.685, 21.513], [7.442, 0.432, 19.73], [5.575, 2.965, 22.904], [3.668, 5.984, 19.683], [8.075, 3.885, 16.914], [9.664, 10.788, 17.661], [1.866, 7.122, 19.24], [5.57, 6.964, 21.305], [9.659, 4.813, 15.778], [0.325, 5.548, 21.788], [2.073, 4.431, 21.507], [7.324, 9.353, 23.328], [0.323, 4.11, 23.322], [4.507, 2.822, 18.279], [9.073, 8.209, 22.896], [7.355, 2.667, 18.511], [2.565, 7.462, 14.19], [1.863, 8.951, 18.072], [3.84, 0.658, 19.678], [9.738, 3.105, 17.998], [8.838, 7.02, 19.128], [3.823, 10.8, 21.804], [0.494, 0.586, 19.624], [9.076, 6.961, 21.309], [10.42, 3.473, 14.278], [7.324, 10.801, 21.806], [5.575, 4.436, 21.509], [7.324, 1.668, 23.281], [2.074, 2.963, 22.904], [0.323, 10.8, 21.805], [9.077, 4.431, 21.505], [7.326, 5.547, 21.786], [0.326, 1.666, 23.281], [3.821, 9.351, 23.324], [9.0, 1.591, 19.13], [3.824, 1.665, 23.28], [5.998, 4.995, 17.669], [5.735, 10.802, 17.587], [7.234, 5.305, 15.134], [6.207, 2.956, 16.132], [5.574, 9.689, 21.517], [7.327, 4.11, 23.319], [5.574, 1.717, 21.322], [5.572, 8.207, 22.895], [4.245, 9.254, 15.687], [0.13, 0.785, 15.866], [0.934, 1.462, 14.166], [3.823, 5.547, 21.787], [2.072, 9.686, 21.513], [7.324, 5.765, 19.793], [9.074, 1.712, 21.323], [4.28, 7.642, 17.739], [7.321, 6.913, 23.259], [1.802, 3.54, 18.634], [2.207, 1.708, 19.075], [0.396, 5.748, 19.528], [6.867, 7.949, 18.602], [3.822, 4.108, 23.32], [5.549, 6.44, 19.088], [5.722, 8.962, 17.145], [5.719, 1.444, 19.146], [9.725, 5.014, 13.29], [3.865, 4.18, 16.181], [3.924, 1.782, 14.966], [9.113, 7.524, 14.734], [0.049, 8.239, 19.647], [5.538, 2.408, 14.546], [0.218, 8.924, 12.915], [1.857, 1.319, 17.051], [1.282, 3.718, 15.79], [9.204, 8.972, 13.578], [0.834, 1.495, 12.363], [8.937, 5.529, 17.861], [4.07, 10.53, 14.354], [5.74, 3.799, 13.548], [0.185, 9.523, 18.482], [9.221, 2.332, 15.523], [2.748, 2.708, 16.035], [8.846, 5.81, 14.525], [1.706, 9.014, 13.704], [7.731, 9.487, 12.934]]}, "run_times": ["melt and quench of 2 cells with the learned potential PET-MAD, 64 runs (164 atoms): 2,020 to 6,448 s each on 4 vCPUs (AMD EPYC, Intel Xeon).", "r²SCAN relaxation, 128 runs (164 atoms): 102 to 666 s each on 16 vCPUs (AMD EPYC, Intel Xeon).", "HSE06 single point, 4 runs (164 atoms): 408 to 1,128 s each on 16 vCPUs (AMD EPYC, Intel Xeon)."]}